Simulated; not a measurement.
{"material": "amorphous Ge₃₆Se₆₄", "family": "selector and phase-change alloys", "design": {"base": "Ge", "second": "Se", "second_percent": 64, "third": null, "third_percent": 0, "fourth": null, "fourth_percent": 0}, "nominal_atomic_percent": {"Ge": 36.0, "Se": 64.0}, "method": "One cell of this glass, which learned potentials quenched from the melt and DFT then relaxed. One cell's values scatter about the glass's. The melts were cooled under a load, which was chosen to bring six trial glasses near their measured densities. So fast a quench leaves more disorder than a real glass has, and the composition may really crystallise or unmix. VASP then calculated the cells in r²SCAN+rVV10 at one k-point, without spin. A cell counts as relaxed if no force is over 0.15 eV/Å. A learned potential proposes how the ions follow a strain or a field, and directions in which it slides are pinned. That can leave one cell's modulus a fifth too high. The moduli are Voigt's averages, an upper bound. Neighbours are counted within 0.4 Å of the sum of their covalent radii but not across four-membered rings, and their means are over the atoms. The mean bond length averages each kind of bond's median. The formation energy is from the elements' crystals and molecules, whose runs had their own cutoff and k-meshes, with no correction. The electrons' responses are plain r²SCAN's. The spectrum is of independent electrons on a finer mesh, with the empty bands raised by HSE06's shift. Tauc's line is fitted where α is 100,000 to 400,000 per cm. The index is at 1550 nm, from that spectrum alone. The index leaves out the defects' absorption, below the Tauc gap or under 0.25 eV in r²SCAN. A nearly gapless cell's index can be a fifth from the others'.", "check_against_measurements": {"summary": "Against measurements on chalcogenide films and glasses, this method's mean error, and its root-mean-square error in a change, were: density 3% low and 4% (32 cases, and 1 with no value); Young's modulus 14% low and 20% (32 cases); index 7% high and 11% (18 cases); dielectric constant κ 4% high and 24% (8 cases, and 2 with no value); Tauc gap 22% low and 29% (27 cases). Over amorphous materials of all sorts, they were 1% high and 2% for 50 bond lengths, and 1% high and 13% for 53 coordination numbers. Between like materials the Tauc gap did no better than predicting no change. There were too few cases to judge dielectric constant κ. No formation energy or thermal conductivity was compared.", "properties": {"density": {"bar": "met", "least_change_taken_as_resolved": "10%"}, "Young's modulus": {"bar": "missed, with an error in a change of 20%, against a bar of 13% and 44% for predicting no change", "least_change_taken_as_resolved": "22%"}, "refractive index": {"bar": "missed, with an error in a change of 11%, against a bar of 3.5% and 22% for predicting no change", "least_change_taken_as_resolved": "13%"}, "mean bond length": {"bar": "missed, with an error in a change of 2.7% among films, against a bar of 2% and 22% for predicting no change", "least_change_taken_as_resolved": "4%"}, "mean coordination number": {"bar": "missed, with an error in a change of 13% (15% among films), against a bar of 10% and 69% for predicting no change", "least_change_taken_as_resolved": "17%"}}, "failed": {"Tauc gap, between like materials": "an error in a change of 29%, against a bar of 9% and 24% for predicting no change"}}, "atoms_in_the_cell": {"Ge": 36, "Se": 64}, "density_g_per_cm3": 4.165, "youngs_modulus_gpa": 16.239, "mean_coordination": 2.7, "mean_bond_length_angstrom": 2.384, "formation_energy_ev_per_atom": -0.202, "bulk_modulus_gpa": 12.543, "shear_modulus_gpa": 6.323, "failures": [], "structure_from_the_learned_potential": {"cubic_cell_side_angstrom": 14.446, "positions_angstrom": {"Ge": [[8.388, 2.993, 5.483], [7.032, 5.412, 2.932], [12.711, 4.182, 13.839], [5.249, 8.833, 2.138], [0.407, 10.72, 12.379], [13.815, 1.436, 13.318], [3.206, 4.444, 1.753], [11.117, 5.068, 12.191], [6.594, 11.598, 10.265], [10.789, 8.28, 1.867], [11.12, 14.37, 6.045], [5.596, 3.038, 0.363], [8.416, 9.51, 9.049], [12.311, 10.393, 4.091], [1.925, 8.371, 9.912], [1.886, 0.204, 7.175], [13.651, 7.516, 11.1], [3.116, 12.267, 9.764], [10.168, 8.261, 5.985], [2.063, 6.282, 7.012], [5.111, 0.107, 12.211], [1.965, 3.343, 8.866], [10.924, 9.903, 11.558], [13.328, 6.763, 5.176], [2.86, 10.193, 0.794], [6.455, 12.603, 1.414], [1.602, 12.864, 13.218], [3.794, 3.271, 7.277], [7.788, 0.033, 4.671], [13.813, 13.64, 4.842], [5.263, 3.47, 10.413], [8.47, 10.219, 3.794], [11.83, 13.38, 11.91], [8.182, 4.465, 12.572], [0.287, 4.996, 2.44], [9.716, 12.607, 13.806]], "Se": [[11.608, 6.564, 6.795], [13.22, 5.961, 0.857], [5.143, 12.472, 8.638], [8.76, 13.484, 1.308], [10.273, 8.362, 9.887], [4.686, 0.852, 14.444], [12.093, 12.623, 14.139], [12.917, 13.102, 6.98], [0.873, 7.911, 5.759], [9.298, 7.698, 3.798], [9.42, 6.386, 13.223], [3.548, 7.645, 8.347], [14.171, 8.841, 9.179], [7.889, 2.955, 14.377], [12.011, 2.094, 0.276], [5.743, 4.181, 8.221], [6.023, 13.214, 3.8], [0.424, 1.618, 8.374], [7.281, 5.041, 5.346], [10.634, 10.787, 2.441], [5.149, 3.339, 2.742], [2.908, 10.273, 11.145], [2.204, 6.404, 2.617], [9.767, 3.385, 11.193], [3.17, 4.749, 5.537], [12.101, 11.598, 10.381], [12.17, 0.7, 4.055], [13.534, 4.555, 4.443], [8.023, 8.374, 7.0], [10.707, 1.44, 7.832], [6.464, 9.231, 10.372], [14.231, 11.639, 3.632], [6.258, 5.335, 11.542], [4.221, 4.826, 14.081], [0.65, 9.747, 0.208], [11.454, 10.265, 6.284], [6.426, 1.4, 10.745], [3.37, 12.438, 0.294], [8.742, 1.843, 3.413], [2.973, 3.398, 11.039], [4.13, 0.939, 6.956], [9.362, 12.889, 5.468], [1.523, 0.099, 4.842], [1.429, 7.013, 11.801], [1.354, 2.963, 1.929], [0.245, 3.549, 12.709], [0.809, 0.135, 0.194], [0.549, 5.201, 8.445], [9.611, 14.155, 12.017], [12.351, 5.715, 10.284], [12.436, 8.584, 12.867], [7.306, 9.969, 1.609], [13.004, 8.236, 3.224], [5.411, 7.115, 3.709], [6.213, 12.454, 12.463], [1.505, 12.408, 8.07], [2.816, 14.157, 11.311], [3.528, 10.17, 3.075], [10.384, 3.454, 6.723], [9.14, 10.377, 13.07], [8.65, 11.868, 9.143], [13.38, 0.513, 11.183], [4.372, 8.553, 14.393], [7.16, 1.304, 6.585]]}}, "structure_relaxed_by_dft": {"cubic_cell_side_angstrom": 14.515, "positions_angstrom": {"Ge": [[8.458, 3.095, 5.617], [7.011, 5.541, 3.078], [12.765, 4.259, 13.897], [5.36, 8.913, 2.103], [0.388, 10.593, 12.42], [13.896, 1.52, 13.267], [3.26, 4.334, 1.854], [11.096, 5.088, 12.278], [6.591, 11.794, 10.407], [10.757, 8.38, 1.883], [11.234, 14.449, 6.156], [5.822, 2.875, 0.769], [8.457, 9.727, 9.106], [12.354, 10.44, 4.113], [1.823, 8.347, 9.894], [2.027, 0.091, 6.973], [13.616, 7.502, 11.134], [2.98, 12.201, 9.551], [10.21, 8.347, 6.034], [1.977, 6.177, 7.065], [4.852, 0.253, 12.441], [2.007, 3.165, 8.878], [10.994, 10.044, 11.646], [13.336, 6.767, 5.153], [2.968, 10.285, 0.66], [6.427, 12.955, 1.47], [1.557, 12.802, 12.948], [3.85, 3.224, 7.306], [7.873, 0.109, 4.832], [13.885, 13.731, 4.848], [5.342, 3.34, 10.52], [8.467, 10.351, 3.726], [11.786, 13.6, 11.966], [8.14, 4.473, 12.748], [0.306, 4.981, 2.422], [9.718, 12.754, 13.913]], "Se": [[11.604, 6.575, 6.766], [13.282, 6.012, 0.886], [5.141, 12.466, 8.67], [8.814, 13.605, 1.379], [10.335, 8.57, 9.914], [5.143, 0.663, 0.643], [12.108, 12.898, 14.211], [13.073, 13.159, 7.008], [0.831, 7.841, 5.805], [9.301, 7.823, 3.873], [9.408, 6.444, 13.259], [3.441, 7.6, 8.339], [14.113, 8.785, 9.18], [8.082, 3.113, 0.187], [12.184, 2.152, 0.305], [5.734, 4.179, 8.334], [6.166, 13.289, 3.943], [0.542, 1.38, 8.297], [7.421, 5.188, 5.506], [10.696, 10.906, 2.459], [5.21, 3.504, 3.076], [2.819, 10.248, 11.031], [2.24, 6.362, 2.556], [9.743, 3.348, 11.399], [3.202, 4.751, 5.597], [12.229, 11.752, 10.528], [12.221, 0.756, 4.149], [13.576, 4.562, 4.417], [8.092, 8.505, 7.079], [10.78, 1.457, 7.92], [6.553, 9.394, 10.459], [14.273, 11.692, 3.671], [6.204, 5.275, 11.679], [4.316, 4.447, 14.26], [0.764, 9.687, 0.173], [11.541, 10.326, 6.32], [6.58, 1.436, 11.025], [3.375, 12.498, 14.486], [8.758, 1.933, 3.537], [2.982, 3.243, 11.056], [4.239, 0.936, 6.792], [9.47, 13.002, 5.535], [1.52, 0.138, 4.665], [1.34, 6.988, 11.79], [1.343, 2.911, 1.964], [0.228, 3.675, 12.714], [0.904, 0.117, 14.363], [0.509, 4.994, 8.473], [9.517, 14.223, 12.065], [12.288, 5.718, 10.335], [12.42, 8.572, 12.922], [7.467, 9.857, 1.508], [13.035, 8.272, 3.229], [5.399, 7.286, 3.794], [6.237, 12.618, 12.542], [1.847, 12.244, 7.447], [2.33, 13.968, 10.944], [3.691, 10.398, 2.934], [10.554, 3.461, 6.767], [9.246, 10.482, 13.207], [8.663, 12.071, 9.211], [13.135, 0.809, 11.141], [4.459, 8.555, 14.441], [7.296, 1.377, 6.768]]}}, "run_times": ["melt and quench on a learned NEP in LAMMPS, and an anneal on PET-MAD-S 1.6, 6 runs (100 atoms): 1,339 to 1,362 s each on 4 vCPUs (AMD EPYC).", "r²SCAN+rVV10 relaxation in VASP, 6 runs (100 atoms): 632 to 1,674 s each on 16 vCPUs (AMD EPYC, Intel Xeon).", "r²SCAN response to a field in VASP, 4 runs (100 atoms): 1,299 to 1,549 s each on 16 vCPUs (AMD EPYC).", "r²SCAN+rVV10 force constants in VASP, 4 runs (100 atoms): 442 to 627 s each on 16 vCPUs (AMD EPYC, Intel Xeon).", "r²SCAN+rVV10 elastic constants in VASP, 6 runs (100 atoms): 721 to 1,380 s each on 16 vCPUs (AMD EPYC, Intel Xeon).", "HSE06 levels in VASP, 4 runs (100 atoms): 138 to 206 s each on 16 vCPUs (AMD EPYC).", "r²SCAN optical spectrum in VASP, 4 runs (100 atoms): 346 to 585 s each on 16 vCPUs (AMD EPYC, Intel Xeon)."]}